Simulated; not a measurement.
{"formula": "Mn2AlB2", "space_group": "P4/mbm", "property": "surface energy and work function", "of": {"face": "(1 1 0)", "terminations": ["Mn, with 2 Al at 0.63 Å beneath it as cut", "B, with Mn2B2 at 0.90 Å beneath it as cut"]}, "method": {"name": "r²SCAN on a slab", "program": "dft"}, "notes": ["The cut breaks 27.0 Mn–B (2.15 to 2.21 Å), 22.5 Mn–Mn (2.69 to 2.93 Å), 18.0 Al–B (2.25 Å) and 18.0 Mn–Al (2.50 Å) bonds per nm², for the two new faces together.", "The slab's two sides differ, so its energy and stress are their means, and any pair of numbers is in the order of the terminations.", "The slab is bare and stoichiometric. A learned potential (PET-OMat) chose its cut and starting positions, from which r²SCAN relaxed it, with its middle held.", "The remaining notes are on the crystal's structure and ground state.", "r²SCAN can give a metal moments that are too large, or that the real one lacks, and can choose the wrong order."], "caution": "Some of these results are doubtful; see the notes after them.", "values": {"mean_surface_energy_J_per_m2": null, "work_function_eV": null}, "structure": {"cell": {"a": 5.583, "c": 2.814}, "sites": [["Mn", "4g", 0.1704, 0.6704, 0], ["Al", "2b", 0, 0, 0.5], ["B", "4h", 0.3857, 0.8857, 0.5]], "relaxed_in": "r²SCAN", "starting_structure": "a calculated one from the Alexandria database", "slab": {"atoms": 60, "thickness_A": 11.8, "surface_cell": {"a": 5.63, "b": 7.9, "gamma": 90.0}}}, "ground_state": {"method": "r²SCAN", "program": "dft", "energy_above_hull_meV_per_atom": 39, "magnetic_order": "antiferromagnetic"}, "notes_on_the_results": {"notes": ["Those differ slightly, which adds to the error of any difference between the runs, and can by itself fail a check.", "The slab, or the cell that it's set against, may not have kept the crystal's state of spins and orbitals. So its figures are unreliable, and none is given as a value.", "The remaining notes are on the crystal's structure and ground state.", "The crystal lies 39 meV per atom above another structure of this formula, a measured one (COD 1534243) in space group Cmmm."], "on_the_method": {"known_error": "None applies, since it gives no value."}}, "run_times": {"this_property": ["The learned potential PET-OMat, first guess at the structure, which DFT may not use (20 atoms): 10 s on 4 vCPUs (Intel Xeon).", "The learned potential PET-OMat, screening and relaxations of candidate slabs, 4 runs: from 50 s (at most 96 atoms, 1 face) to 3.5 min (at most 179 atoms, 6 faces) on 16 vCPUs, summing to 8.4 min.", "r²SCAN relaxation in a fixed cell, 3 runs (spin-polarised, cell with vacuum, 6 steps): from 46 s to 3.7 min (both of those: 60 atoms, 35 k-points) on 16 vCPUs, summing to 5.7 min.", "r²SCAN single point, 7 runs (spin-polarised): from 31 s (40 atoms, 100 k-points, cell with vacuum) to 5.3 min (60 atoms, 70 k-points, cell with vacuum) on 16 vCPUs, summing to 15 min.", "r²SCAN relaxation in a fixed cell, with its SCF unconverged (60 atoms, 35 k-points, spin-polarised, cell with vacuum): 31 min on 16 vCPUs (Intel Xeon).", "r²SCAN relaxation in a fixed cell (60 atoms, 35 k-points, spin-polarised, cell with vacuum, 7 steps): 94 min on 32 vCPUs (Intel Xeon).", "Together these used 66 vCPU-hours.", "These runs were for 4 cuts of its faces together."]}}